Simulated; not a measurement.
{"formula": "C7H10I2N2OSe", "space_group": "P-1", "property": "orbital make-up of the electronic states", "method": {"name": "r²SCAN+rVV10, with Löwdin's projections of the states", "program": "our DFT code", "known_error": "In our tests on 61 crystals, our DFT code and VASP agreed within 0.05 eV on a centre and 1 point on a share nine times in ten, but another choice of orbitals often changes a share by 10 to 60% of itself, and typically moves a centre by 0.1 eV, or by 0.3 for an early metal's d and 0.7 for a metal's p."}, "notes": ["Our DFT code projects the states on free atoms' orbitals, made orthogonal by Löwdin's method, and our own script averages over energy, so counts and shares are approximate.", "A shell's centre is the mean energy of the middle 80% of its filled states, over all its element's atoms, and its marks are the means around their 10% and 90% points. Its count includes its share of the bonds, so a formally empty shell has one too.", "Energies are from the valence-band top, and states are counted down to −12 eV. A shell may have gaps between its marks, so its centre is a mean and needn't be a level. Weight in a distant band can pull a mark far out, and the centre too.", "The shares of the highest filled and the lowest empty state are means over any states that are degenerate with them. Those within 0.3 eV can differ, since a flatter band nearby can outweigh that state.", "The rest of the states lies in shells that aren't named, such as most elements' outer s, or in no orbital, as between the atoms.", "These states are calculated without spin–orbit coupling, which would split I 5p and Se 4p.", "The remaining notes are on the crystal's structure and ground state.", "In a crystal of molecules, the gap in r²SCAN+rVV10 was typically 35 to 45% narrower than by G₀W₀ in our tests.", "With spin–orbit coupling a gap in r²SCAN+rVV10 is usually too narrow, so it needn't be nearer the real one than the gap without."], "caution": "Some of these results are doubtful; see the notes after them.", "values": {"filled_shells": {"C 2p": {"electrons_per_atom": 2.6, "centre_eV": -5.26, "lower_mark_eV": -9.4, "upper_mark_eV": -2.4}, "H 1s": {"electrons_per_atom": 0.7, "centre_eV": -5.59, "lower_mark_eV": -10.3, "upper_mark_eV": -2.7}, "O 2p": {"electrons_per_atom": 4.6, "centre_eV": -3.72, "lower_mark_eV": -7.4, "upper_mark_eV": -1.6}, "N 2p": {"electrons_per_atom": 3.3, "centre_eV": -6.85, "lower_mark_eV": -10.9, "upper_mark_eV": -2.2}, "Se 4p": {"electrons_per_atom": 4.0, "centre_eV": -2.12, "lower_mark_eV": -5.4, "upper_mark_eV": -0.4}, "I 5p": {"electrons_per_atom": 5.1, "centre_eV": -1.33, "lower_mark_eV": -3.7, "upper_mark_eV": -0.2}}, "shares_within_0.3_eV_of_the_valence_band_top_percent": {"I 5p": 74, "Se 4p": 16, "C 2p": 5, "N 2p": 3, "O 2p": 1, "the rest": 1}, "shares_within_0.3_eV_of_the_conduction_band_bottom_percent": {"I 5p": 66, "Se 4p": 24, "C 2p": 3, "N 2p": 1, "H 1s": 1, "the rest": 5}, "shares_of_the_highest_filled_state_percent": {"I 5p": 62, "Se 4p": 25, "C 2p": 7, "N 2p": 3, "O 2p": 1, "the rest": 1}, "shares_of_the_lowest_empty_state_percent": {"I 5p": 67, "Se 4p": 23, "C 2p": 3, "N 2p": 1, "the rest": 6}}, "structure": {"cell": {"a": 6.562, "b": 7.585, "c": 12.918, "alpha": 76.83, "beta": 88.07, "gamma": 74.73}, "sites": [["C", "2i", 0.0105, 0.4768, 0.2506], ["C", "2i", 0.0032, 0.6907, 0.067], ["C", "2i", 0.045, 0.3082, 0.4324], ["C", "2i", 0.1334, 0.5466, 0.1586], ["C", "2i", 0.1462, 0.7638, 0.9822], ["C", "2i", 0.2017, 0.5021, 0.7499], ["C", "2i", 0.3013, 0.5742, 0.6561], ["H", "2i", 0.0976, 0.1927, 0.9032], ["H", "2i", 0.1035, 0.3709, 0.9678], ["H", "2i", 0.0539, 0.8627, 0.9146], ["H", "2i", 0.2307, 0.7263, 0.5012], ["H", "2i", 0.2262, 0.423, 0.1313], ["H", "2i", 0.2503, 0.6044, 0.1884], ["H", "2i", 0.2515, 0.6495, 0.9523], ["H", "2i", 0.2453, 0.8353, 0.0143], ["H", "2i", 0.3001, 0.4249, 0.8193], ["H", "2i", 0.2857, 0.3802, 0.3437], ["O", "2i", 0.4913, 0.558, 0.644], ["N", "2i", 0.1278, 0.3832, 0.3425], ["N", "2i", 0.1635, 0.6715, 0.5692], ["Se", "2i", 0.2206, 0.1835, 0.5526], ["I", "2i", 0.0932, 0.9153, 0.3154], ["I", "2i", 0.4468, 0.0107, 0.1898]], "relaxed_in": "r²SCAN+rVV10", "starting_structure": "a measured one from the Crystallography Open Database"}, "ground_state": {"method": "r²SCAN+rVV10", "program": "our DFT code", "energy_above_hull_meV_per_atom": 202, "magnetic_order": "none"}, "notes_on_the_results": {"notes": ["What a shell has below the lowest energy that is counted, as in the 2s bands of N, O and F, is left out, so its count can be short. That limit may run through a band here, so the marks and centres of H 1s and N 2p may depend on it."]}, "run_times": {"this_property": ["Our DFT code, r²SCAN+rVV10 single point with density of states (46 atoms, 48 k-points, 360-point k-mesh for the density of states): 2.1 min on 16 vCPUs (AMD EPYC)."]}}